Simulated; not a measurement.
{"formula": "Ag3InTiSe4", "space_group": "P-43m", "property": "relaxed structure and formation energy", "method": {"name": "r²SCAN+rVV10", "program": "dft"}, "notes": ["A learned potential took the relaxation's first steps, and DFT finished it. No distortion of lower symmetry was looked for, except any that an order of spins or orbitals brings, so the crystal may be unstable against one.", "The hull is built from a list of measured and predicted phases of these elements, in the same method. Most of those were relaxed by a learned potential and then loosely by DFT, which in a few left the potential's cell as it was.", "In our tests the cohesive energies of 22 transition metals missed by 0.4 eV per atom on average, and a compound carries its elements' errors in proportion.", "Our list of phases has no other structure of this formula, so none was compared.", "r²SCAN+rVV10 puts Cu's and Ag's filled d levels too high, so such a compound's gap is typically 0.6 to 1.1 eV too narrow, and can close."], "caution": "Some of these results are doubtful; see the notes after them.", "structure": {"cell": {"a": 6.29}, "sites": [["Ag", "3c", 0, 0.5, 0.5], ["In", "1a", 0, 0, 0], ["Ti", "1b", 0.5, 0.5, 0.5], ["Se", "4e", 0.2763, 0.2763, 0.2763]], "relaxed_in": "r²SCAN+rVV10", "before_relaxation": {"source": "a calculated one from the Open Quantum Materials Database", "space_group": "P-43m", "cell": {"a": 6.336}, "sites": [["Ag", "3c", 0, 0.5, 0.5], ["In", "1a", 0, 0, 0], ["Ti", "1b", 0.5, 0.5, 0.5], ["Se", "4e", 0.2766, 0.2766, 0.2766]]}}, "values": {"formation_energy_eV_per_atom": -0.494, "energy_above_hull_meV_per_atom": 162, "cohesive_energy_eV_per_atom": 3.59, "band_gap_eV": 1.47, "gap_is_direct": false, "least_direct_gap_eV": 1.83, "density_g_per_cm3": 5.35, "volume_Å3_per_atom": 27.64, "magnetic_order": "none", "dimensions_of_bonding": 3, "is_polar": false, "nearest_neighbours_Å": {"Ti–Se": 2.44, "Ag–Se": 2.64, "In–Se": 3.01}, "neighbours": {"Ag": "4 Se at 2.64 Å and 2 Ti at 3.14 Å [AgSe₄ tetrahedron, angles 98 to 116°]", "In": "4 Se at 3.01 Å [InSe₄ tetrahedron]", "Ti": "4 Se at 2.44 Å and 6 Ag at 3.14 Å [TiSe₄ tetrahedron]", "Se": "1 Ti at 2.44 Å, 3 Ag at 2.64 Å and 1 In at 3.01 Å"}, "lowest_mixture_of_other_formulas": [{"formula": "AgInSe2", "space_group": "I-42d", "share_of_atoms": 0.444, "formation_energy_eV_per_atom": -0.499, "structure_is_from": "the Materials Project"}, {"formula": "TiSe2", "space_group": "P-3m1", "share_of_atoms": 0.333, "formation_energy_eV_per_atom": -1.304, "structure_is_from": "the Materials Project"}, {"formula": "Ag", "share_of_atoms": 0.222}], "energy_above_that_mixture_meV_per_atom": 162}, "notes_on_the_results": {"notes": ["In a separate calculation of its elastic constants at 0 K, a strain lowered the structure's energy, so it came out mechanically unstable. These values are for it undistorted.", "Through its 4 Se, Ag shares edges with 2 Ti, and corners with 8 Ag (Ag–Se–Ag 115°) and 4 In. Through its 4 Se, In shares corners with 12 Ag and 4 Ti. Through its 4 Se, Ti shares edges with 6 Ag, and corners with 4 In.", "The formation energy is relative to fcc Ag, fcc In, ω-Ti (lower in r²SCAN+rVV10 than its usual form) and trigonal Se.", "No moments survive from a start with parallel spins.", "The band gap is indirect, from R to X. The least direct gap lies at X."], "on_the_method": {"known_error": "On compounds with a large volume per atom in our tests, it missed measured formation enthalpies by 0.06 eV per atom and volumes by 1.7% on average. Its competing phases and elements may have used any of our builds. Put on one zero, their energies agreed within 0.13 meV per atom in nine of ten, but about one magnetic run in fifty ended in another state."}}, "run_times": {"relaxation_and_ground_state": ["The learned potential PET-MAD, first guess at the structure, which DFT may not use (9 atoms): 12 s on 4 vCPUs (AMD EPYC).", "r²SCAN+rVV10 single point, 2 runs (9 atoms): 12 s (256 k-points) and 13 s (54 k-points, spin-polarised) on 4 vCPUs (AMD EPYC).", "r²SCAN+rVV10 relaxation (9 atoms, 54 k-points, 5 steps): 16 s on 4 vCPUs (AMD EPYC).", "r²SCAN+rVV10 single point with band energies, 2 runs (9 atoms, 54 k-points): 9 s (bands at 6 k-points) and 13 s (bands at 19 k-points) on 4 vCPUs (AMD EPYC).", "Together these used 5.0 vCPU-minutes."]}}